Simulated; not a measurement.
{"formula": "Sr3Mg4Au4", "space_group": "Immm", "property": "Bader charges", "method": {"name": "r²SCAN, with Bader's analysis of the density", "program": "our DFT code", "known_error": "In our tests on over 100 crystals, our DFT code's and VASP's mean charges of an element differed by 0.01 e in the median, and by about 0.3 e at most, in perchlorates, where our DFT code's match a calculation with all the electrons."}, "notes": ["Sites are numbered by element in the order of the structure's list, and are given only where an element's atoms differ by 0.05 e or more.", "A Bader charge is not an oxidation state: in a salt it's usually smaller, and in an alloy it also counts how the atoms share the space.", "Our own script averages the atoms' charges, and gives any maximum of the density on a bond between two like atoms of a non-metal or metalloid to those atoms.", "Electrons between the atoms, as in an electride, count as an atom's unless the density has a maximum there.", "The values leave out spin–orbit coupling."], "structure": {"cell": {"a": 4.369, "b": 8.229, "c": 15.312}, "sites": [["Sr", "2a", 0, 0, 0], ["Sr", "4j", 0.5, 0, 0.3824], ["Mg", "8l", 0, 0.3084, 0.3223], ["Au", "4h", 0, 0.2035, 0.5], ["Au", "4i", 0, 0, 0.2254]], "relaxed_in": "r²SCAN", "starting_structure": "a calculated one from the Alexandria database"}, "values": {"mean_charges_e": {"Sr": 1.35, "Mg": 1.38, "Au": -2.39}, "charges_of_unlike_sites_e": {"Sr1": 1.41, "Sr2": 1.33, "Au1": -1.85, "Au2": -2.93}, "mean_basin_volumes_Å3": {"Sr": 20.1, "Mg": 8.9, "Au": 44.9}}, "ground_state": {"method": "r²SCAN", "program": "our DFT code", "energy_above_hull_meV_per_atom": 3, "magnetic_order": "none"}, "run_times": {"this_property": ["Our DFT code, r²SCAN single point with Bader charges (11 atoms, 384 k-points): 13 s on 16 vCPUs (AMD EPYC)."]}}